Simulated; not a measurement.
{"formula": "MgPd6In", "space_group": "I4mm", "property": "Bader charges", "method": {"name": "r²SCAN, with Bader's analysis of the density", "program": "our DFT code", "known_error": "In our tests on over 100 crystals, our DFT code's and VASP's mean charges of an element differed by 0.01 e in the median, and by about 0.3 e at most, in perchlorates, where our DFT code's match a calculation with all the electrons."}, "notes": ["Sites are numbered by element in the order of the structure's list, and are given only where an element's atoms differ by 0.05 e or more.", "A Bader charge is not an oxidation state: in a salt it's usually smaller, and in an alloy it also counts how the atoms share the space.", "Our own script averages the atoms' charges, and gives any maximum of the density on a bond between two like atoms of a non-metal or metalloid to those atoms.", "Electrons between the atoms, as in an electride, count as an atom's unless the density has a maximum there."], "structure": {"cell": {"a": 3.993, "c": 15.648}, "sites": [["Mg", "2a", 0, 0, 0], ["Pd", "2a", 0, 0, 0.2495], ["Pd", "2a", 0, 0, 0.5018], ["Pd", "4b", 0, 0.5, 0.124], ["Pd", "4b", 0, 0.5, 0.3777], ["In", "2a", 0, 0, 0.7521]], "relaxed_in": "r²SCAN", "starting_structure": "a calculated one from the Open Quantum Materials Database"}, "values": {"mean_charges_e": {"Mg": 1.61, "Pd": -0.41, "In": 0.85}, "charges_of_unlike_sites_e": {"Pd1": -0.27, "Pd2": -0.51, "Pd3": -0.42, "Pd4": -0.43}, "mean_basin_volumes_Å3": {"Mg": 5.4, "Pd": 17.5, "In": 14.5}}, "ground_state": {"method": "r²SCAN", "program": "our DFT code", "energy_above_hull_meV_per_atom": 6, "magnetic_order": "none"}, "run_times": {"this_property": ["Our DFT code, r²SCAN single point with Bader charges (8 atoms, 800 k-points): 41 s on 4 vCPUs (AMD EPYC)."]}}